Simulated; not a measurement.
{"formula": "C14H36Cd2Cl8N6", "space_group": "P-1", "property": "band gap", "method": {"name": "HSE06, without phonons or spin–orbit coupling, but for the values that name the coupling", "program": "dft", "known_error": "In our tests on crystals of molecules or rare-gas atoms, HSE06's gap was 2 to 4.6 eV narrower than our G₀W₀'s and 3.8 narrower than one measured band gap, though 0.3 above one edge of absorption."}, "notes": ["Coordinates of k are in the reciprocal axes of the conventional cell."], "structure": {"cell": {"a": 8.293, "b": 9.305, "c": 9.416, "alpha": 94.39, "beta": 102.26, "gamma": 91.18}, "sites": [["N", "2i", 0.0179, 0.306, 0.2769], ["N", "2i", 0.1513, 0.9256, 0.6538], ["N", "2i", 0.3476, 0.6784, 0.7029], ["H", "2i", 0.0158, 0.0594, 0.7778], ["H", "2i", 0.0195, 0.7032, 0.6262], ["H", "2i", 0.0613, 0.5491, 0.8818], ["H", "2i", 0.1178, 0.3774, 0.2988], ["H", "2i", 0.1019, 0.1661, 0.1244], ["H", "2i", 0.1232, 0.1263, 0.5597], ["H", "2i", 0.1586, 0.9488, 0.8778], ["H", "2i", 0.1585, 0.9741, 0.4458], ["H", "2i", 0.1588, 0.7209, 0.9214], ["H", "2i", 0.1824, 0.1402, 0.3095], ["H", "2i", 0.2179, 0.4831, 0.6945], ["H", "2i", 0.2711, 0.6963, 0.6041], ["H", "2i", 0.3479, 0.5373, 0.8664], ["H", "2i", 0.3712, 0.0457, 0.7641], ["H", "2i", 0.3764, 0.8219, 0.8932], ["H", "2i", 0.3812, 0.9445, 0.6012], ["H", "2i", 0.4479, 0.628, 0.6767], ["H", "2i", 0.4597, 0.1718, 0.1979], ["Cd", "2i", 0.341, 0.6708, 0.2855], ["C", "2i", 0.0683, 0.9523, 0.7754], ["C", "2i", 0.0706, 0.1603, 0.2305], ["C", "2i", 0.0922, 0.0108, 0.5298], ["C", "2i", 0.117, 0.6356, 0.8347], ["C", "2i", 0.2586, 0.574, 0.7752], ["C", "2i", 0.3308, 0.9431, 0.6995], ["C", "2i", 0.4065, 0.821, 0.7861], ["Cl", "2i", 0.0937, 0.6411, 0.3973], ["Cl", "2i", 0.2938, 0.8847, 0.1491], ["Cl", "2i", 0.3063, 0.4415, 0.1278], ["Cl", "2i", 0.4046, 0.3162, 0.5229]], "relaxed_in": "r²SCAN+rVV10", "starting_structure": "a measured one from the Crystallography Open Database"}, "values": {"band_gap_eV": 4.98, "gap_type": "indirect", "valence_top_at": "zone-boundary point k = (0.5, 0, −0.5)", "conduction_bottom_at": "Γ", "least_direct_gap_eV": 5.11, "least_direct_gap_at": "Γ", "band_gap_with_spin_orbit_eV": 4.98}, "ground_state": {"method": "r²SCAN+rVV10", "program": "dft", "energy_above_hull_meV_per_atom": 138, "band_gap_eV": 3.97, "magnetic_order": "none"}, "notes_on_the_results": {"notes": ["Spin–orbit coupling doesn't change the gap in r²SCAN on this structure, and so is taken not to change HSE06's."]}, "run_times": {"this_property": ["HSE06 single point with band energies (66 atoms, 8 k-points, bands at 5 k-points): 57 s on 32 vCPUs (Intel Xeon).", "r²SCAN single point, 2 runs (66 atoms): 8 s (18 k-points) and 13 s (60 k-points) on 16 vCPUs (AMD EPYC).", "r²SCAN single point with band energies, 3 runs (66 atoms, 18 k-points): from 17 s (bands at 37 k-points) to 52 s (bands at 69 k-points) on 16 vCPUs, summing to 88 s.", "r²SCAN+SOC single point with band energies (66 atoms, 18 k-points, with a search for the band edges over many further k-points): 22 s on 16 vCPUs (AMD EPYC).", "Together these used 65 vCPU-minutes.", "Of these, the runs added for a study of the band edges with spin–orbit coupling (methods run: r²SCAN, r²SCAN+SOC) used 35 vCPU-minutes.", "A calculation may also rest on runs that weren't added for it."]}}